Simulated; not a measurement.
{"material": "amorphous Hf₇₃Lu₂₇ oxide", "nominal_atomic_percent": {"Hf": 25.48, "Lu": 9.42, "O": 65.1}, "how_its_cells_were_made": "The learned potential PET-MAD-S 1.6 cooled 6 melts of about 102 atoms (starting temperature 4200 to 4500 K) at 93 to 99 K/ps, with its pressure corrected to DFT's, to 45% of their starting temperature, and then to 300 K in a few ps. VASP, in r²SCAN+rVV10 without spin, then relaxed each glass's atoms and volume at 0 K. Springs kept the hot anions from pairing. So fast a quench leaves more disorder than a real glass has, and the composition may really crystallise or unmix.", "cell": "Number 2 of 6. One cell's values scatter about the glass's.", "atoms_in_the_cell": {"Hf": 26, "Lu": 10, "O": 67}, "structure": {"method": "A learned potential's quench, last relaxed in r²SCAN+rVV10 by our DFT code.", "cubic_cell_side_angstrom": 10.994, "positions_angstrom": {"Hf": [[0.77, 2.36, 4.65], [8.77, 8.73, 2.3], [4.03, 2.71, 4.23], [7.41, 10.49, 10.26], [10.42, 10.19, 10.24], [7.58, 5.14, 1.78], [9.51, 0.09, 7.2], [5.86, 0.59, 7.05], [9.5, 4.95, 4.35], [1.5, 9.01, 7.91], [1.66, 5.15, 6.29], [3.76, 4.54, 0.97], [5.26, 5.99, 6.11], [2.07, 1.11, 7.5], [7.28, 6.0, 8.94], [5.75, 2.17, 0.8], [8.78, 2.63, 10.22], [4.72, 10.14, 1.73], [2.7, 7.11, 3.19], [7.05, 3.08, 5.23], [2.75, 0.11, 10.48], [7.09, 0.01, 3.98], [3.36, 10.33, 4.86], [1.31, 3.66, 9.5], [0.17, 8.06, 5.1], [5.94, 7.77, 3.7]], "Lu": [[4.79, 8.8, 8.29], [9.85, 3.41, 7.42], [9.46, 1.76, 2.32], [5.68, 7.25, 0.47], [0.34, 4.72, 1.48], [2.22, 7.49, 10.74], [8.05, 8.04, 6.16], [4.55, 3.48, 8.17], [1.1, 10.04, 2.48], [10.55, 6.59, 8.87]], "O": [[6.4, 9.45, 0.66], [1.65, 8.02, 1.73], [6.1, 0.72, 2.24], [2.36, 3.74, 4.7], [10.97, 4.07, 5.63], [8.21, 1.71, 4.24], [0.33, 10.82, 8.42], [7.62, 8.95, 4.15], [1.89, 10.23, 6.33], [3.52, 5.31, 6.95], [4.23, 6.97, 4.61], [6.12, 7.62, 9.45], [3.85, 6.17, 10.84], [6.88, 6.45, 4.9], [8.78, 1.65, 8.17], [5.95, 7.73, 6.84], [4.35, 2.94, 2.3], [2.92, 10.41, 8.64], [10.0, 3.21, 0.75], [7.23, 7.31, 2.18], [0.85, 7.28, 6.98], [10.03, 9.27, 6.28], [5.55, 5.34, 1.8], [2.21, 1.76, 9.47], [4.46, 7.99, 2.21], [7.45, 5.92, 10.91], [6.92, 1.44, 10.3], [4.74, 3.43, 10.43], [8.67, 7.02, 7.99], [7.63, 10.78, 6.16], [10.7, 2.68, 9.35], [2.41, 5.4, 2.24], [2.14, 3.24, 7.54], [0.43, 4.93, 7.99], [0.67, 5.71, 10.51], [4.65, 10.07, 6.38], [8.66, 4.38, 9.08], [10.64, 3.48, 3.3], [5.24, 4.07, 5.04], [5.27, 9.77, 3.81], [4.07, 1.5, 7.46], [1.31, 6.36, 4.59], [9.6, 6.81, 5.13], [8.45, 4.2, 6.03], [7.5, 3.22, 0.99], [9.22, 0.67, 0.0], [9.52, 5.78, 2.39], [1.01, 10.71, 0.42], [8.84, 10.0, 8.85], [2.03, 8.87, 4.24], [3.1, 10.81, 2.8], [10.48, 8.78, 3.3], [0.44, 8.43, 9.61], [3.58, 9.29, 0.08], [2.66, 1.29, 5.06], [5.56, 1.36, 4.87], [9.25, 9.0, 0.39], [6.38, 2.54, 7.12], [2.01, 3.62, 0.4], [5.98, 5.06, 7.81], [6.07, 10.5, 8.74], [4.37, 0.73, 0.38], [7.76, 4.19, 3.58], [0.01, 1.5, 6.38], [8.54, 10.69, 2.54], [2.91, 7.84, 8.63], [0.24, 0.93, 3.29]]}}, "density": {"method": "The volume that VASP's r²SCAN+rVV10 gave after the learned potential's quench.", "known_error": "It was 4% from the measured density (root mean square) in 45 oxide glasses and dense films.", "g_per_cm3": 9.33}, "thermal_conductivity": {"method": "Calculated by the harmonic theory of Allen and Feldman, in r²SCAN+rVV10 without spin, by our plane-wave PAW DFT code. That relaxed the cell's atoms again at its volume, to 0.003 eV/Å, and found its force constants by perturbation theory, at 500 eV and Γ. They were interpolated to 4×4×4 wavevectors, with the long-ranged forces of the Born charges. A mode's diffusivity sums its couplings to the others by the heat flux, and we gave that sum's delta function a Gaussian's standard deviation of 1 meV, which is four spacings of the lower half of the modes. The modes have Bose–Einstein statistics, and the structure is frozen at every temperature. Anharmonicity, the long free paths of sound waves, any electrons' heat and a film's interfaces are left out.", "known_error": "It usually reads low, and it failed its check on films. For about 55 bulk oxide glasses at room temperature, it gave a median 0.8 of the measured value, and 0.65 to 1.1 for eight in ten. About a quarter of those were measured as diffusivities, which we multiplied by our own heat capacities. For 19 oxide and nitride films the median was 0.8 too, but that range was 0.5 to 1.6, and it predicted the changes between one laboratory's films no better than assuming none. In–Zn and In–Ga–Zn oxides read 0.45 to 0.75, and no oxide of Hf or Zr could be checked. Other temperatures are nearly unchecked, and the cold values can be much lower still, as Si₃N₄'s was at 100 K.", "at_300_k_w_per_m_k": 0.815, "along_x_y_and_z_at_300_k_w_per_m_k": [0.809, 0.782, 0.852], "by_temperature_w_per_m_k": {"100 K": 0.419, "150 K": 0.565, "200 K": 0.676, "250 K": 0.757, "300 K": 0.815, "400 K": 0.886, "500 K": 0.925, "600 K": 0.949}}, "dielectric_response": {"method": "Perturbation theory in r²SCAN+rVV10 by our DFT code, on a shifted 2×2×2 mesh, with the ions' part from the harmonic modes at Γ. One soft mode can dominate that part in a cell.", "known_error": "These weren't themselves checked against measurements. In 356 oxide cells both constants were a median 2% above those of a method in VASP, whose static constant erred by about 25% against measured oxides. That one was 1.6 to 1.8 times too high for five of nine films with much La or Zr, and only 0.4 to 0.6 of the four highest measured constants, those of Nb₂O₅, SrTa₂O₆, LaLuO₃ and a bismuth borate.", "electronic_dielectric_constant": 4.21, "static_dielectric_constant": 17.6, "mean_born_charges_e": {"Hf": 4.92, "Lu": 3.75, "O": -2.47}}, "run_times": ["r²SCAN+rVV10 relaxation, perturbation theory with a field and Allen–Feldman sums in our DFT code (103 atoms): 969 s on 16 vCPUs (AMD EPYC)."]}